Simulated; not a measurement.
{"formula": "Li2CrO2", "space_group": "Immm", "property": "electric field gradients and quadrupole couplings", "method": {"name": "r²SCAN+U (U = 1 eV on Cr)", "program": "dft", "known_error": "In our tests on 74 crystals, none a known magnet or with a U, 83 quadrupole couplings lay typically 10% from the measured ones, but small ones can be far off, and in four salts with nearly degenerate d orbitals Fe's Mössbauer splittings were mostly 1.6 to 3 times too large."}, "notes": ["The gradients are for atoms at rest. Vzz is the tensor's principal value of largest size. A coupling is the size of eQVzz/h, for the isotope's tabulated quadrupole moment Q (Stone, IAEA, INDC(NDS)-0833, 2021).", "The gradients are those of the magnetic state, whose order, uneven filling of the orbitals or slight distortion can give a site a gradient or an asymmetry that the structure's symmetry forbids. Where it makes a site's atoms differ, the largest is given. An NQR line leaves out the hyperfine field of that order, which would split it.", "The remaining notes are on the crystal's structure and ground state.", "In our tests on oxides, the gap in r²SCAN with a U missed measured ones by 0.5 eV on average, and was about as often too wide as too narrow.", "r²SCAN+U can choose the wrong magnetic order, or give one to a crystal that really has none."], "caution": "The crystal's structure or ground state is in some doubt; see the notes after the results.", "values": {"sites": {"Li": {"Vzz_1e21_V_per_m2": -0.159, "asymmetry": 0.4, "Vzz_axis": "along b", "isotope": "7Li", "quadrupole_coupling_size_MHz": 0.153, "highest_NQR_line_MHz": 0.079}, "Cr": {"Vzz_1e21_V_per_m2": 8.55, "asymmetry": 0.04, "isotope": "53Cr", "quadrupole_coupling_size_MHz": 31.0, "highest_NQR_line_MHz": 15.5}, "O": {"Vzz_1e21_V_per_m2": -1.44, "asymmetry": 0.59, "isotope": "17O", "quadrupole_coupling_size_MHz": 0.889, "highest_NQR_line_MHz": 0.252}}}, "structure": {"cell": {"a": 2.895, "b": 3.617, "c": 9.594}, "sites": [["Li", "4i", 0, 0, 0.2844], ["Cr", "2a", 0, 0, 0], ["O", "4j", 0.5, 0, 0.1449]], "relaxed_in": "r²SCAN+U (U = 1 eV on Cr)", "starting_structure": "a calculated one from the Materials Project"}, "ground_state": {"method": "r²SCAN+U", "program": "dft", "energy_above_hull_meV_per_atom": 57, "magnetic_order": "antiferromagnetic"}, "notes_on_the_results": {"notes": ["The remaining notes are on the crystal's structure and ground state.", "The crystal's relaxation began in space group C2/m with 10 atoms in the primitive cell, and ended within 0.03 Å of the higher symmetry of space group Immm.", "Learned potentials relaxed some other structures of this formula and put them higher, and DFT didn't calculate them, so one may still be lower.", "The lowest calculated mixture of competing phases rests on the fitted energy of Cr, with which that metal's compounds are usually off by 0.1 eV for each of its atoms, and seldom by over 0.3. Alloys and other metal-rich compounds of Cr are left out in r²SCAN+U, and one of them might lower the mixture.", "The electrons with a U may settle in several states, and this is the lowest that a search found in this cell."]}, "run_times": {"this_property": ["r²SCAN+U single point with electric field gradients (10 atoms, 360 k-points, spin-polarised): 6 s on 16 vCPUs (Intel Xeon)."]}}